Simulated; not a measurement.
{"formula": "Y3Rh8Sn", "space_group": "R3m", "property": "Bader charges", "method": {"name": "r²SCAN, with Bader's analysis of the density", "program": "our DFT code", "known_error": "In our tests on over 100 crystals, our DFT code's and VASP's mean charges of an element differed by 0.01 e in the median, and by about 0.3 e at most, in perchlorates, where our DFT code's match a calculation with all the electrons."}, "notes": ["Sites are numbered by element in the order of the structure's list, and are given only where an element's atoms differ by 0.05 e or more.", "A Bader charge is not an oxidation state: in a salt it's usually smaller, and in an alloy it also counts how the atoms share the space.", "Our own script averages the atoms' charges, and gives any maximum of the density on a bond between two like atoms of a non-metal or metalloid to those atoms.", "Electrons between the atoms, as in an electride, count as an atom's unless the density has a maximum there.", "The values leave out spin–orbit coupling."], "structure": {"cell": {"a": 5.274, "c": 25.908}, "sites": [["Y", "3a", 0, 0, 0], ["Y", "3a", 0, 0, 0.1278], ["Y", "3a", 0, 0, 0.5083], ["Rh", "3a", 0, 0, 0.3153], ["Rh", "3a", 0, 0, 0.8157], ["Rh", "9b", 0.1676, 0.8324, 0.3989], ["Rh", "9b", 0.167, 0.833, 0.8995], ["Sn", "3a", 0, 0, 0.6308]], "relaxed_in": "r²SCAN", "starting_structure": "a calculated one from the Alexandria database"}, "values": {"mean_charges_e": {"Y": 1.68, "Rh": -0.67, "Sn": 0.34}, "charges_of_unlike_sites_e": {"Rh1": -0.55, "Rh2": -0.78, "Rh3": -0.71, "Rh4": -0.64}, "mean_basin_volumes_Å3": {"Y": 14.3, "Rh": 18.2, "Sn": 19.8}}, "ground_state": {"method": "r²SCAN", "program": "our DFT code", "energy_above_hull_meV_per_atom": 45, "magnetic_order": "none"}, "run_times": {"this_property": ["Our DFT code, r²SCAN single point with Bader charges (12 atoms, 500 k-points): 54 s on 4 vCPUs (Intel Xeon)."]}}